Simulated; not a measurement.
{"formula": "Tl3InNp2S6", "space_group": "C2/m", "property": "orbital make-up of the electronic states", "method": {"name": "r²SCAN+rVV10, with Löwdin's projections of the states", "program": "our DFT code", "known_error": "In our tests on 61 crystals, our DFT code and VASP agreed within 0.05 eV on a centre and 1 point on a share nine times in ten, but another choice of orbitals often changes a share by 10 to 60% of itself, and typically moves a centre by 0.1 eV, or by 0.3 for an early metal's d and 0.7 for a metal's p."}, "notes": ["Our DFT code projects the states on free atoms' orbitals, made orthogonal by Löwdin's method, and our own script averages over energy, so counts and shares are approximate.", "A shell's centre is the mean energy of the middle 80% of its filled states, over all its element's atoms, and its marks are the means around their 10% and 90% points. Its count includes its share of the bonds, so a formally empty shell has one too.", "In reality the 5f states of Np are much changed by spin–orbit coupling and by correlation, which are left out, so their figures are only a rough guide.", "Densities of states are of both spins, and are converged to about 5%, except beside narrow peaks and in dips. Those at the Fermi level are averaged over about 0.1 eV, so beside a steep edge they take in its tail.", "The rest of the states lies in shells that aren't named, such as most elements' outer s, or in no orbital, as between the atoms. Most metals' empty p shells aren't projected on, so their neighbours' counts and shares take in part of that weight.", "The d shell of Np is wide enough to take in part of the neighbours' states, so its weight in the filled states and at the Fermi level can be too high.", "These states are calculated without spin–orbit coupling, which would split In 5p and Tl 6p.", "The remaining notes are on the crystal's structure and ground state.", "A partly filled 5f shell has several states in r²SCAN, and a calculation can end in one that is up to 0.1 eV per atom above the lowest, with another gap and another ranking of the magnetic orders.", "The ground state's moments on neptunium are the spins alone, without the orbital moments that spin–orbit coupling brings. The real moments on neptunium, and their order, may be quite different, or they may vanish.", "r²SCAN puts the filled 5f levels of neptunium too high and the empty ones too low, which can close a gap, and then makes its magnetic order unreliable.", "r²SCAN+rVV10 can give a metal moments that are too large, or that the real one lacks, and can choose the wrong order."], "caution": "The crystal's structure or ground state is in some doubt; see the notes after the results.", "values": {"filled_shells": {"Tl 6s": {"electrons_per_atom": 1.9, "centre_eV": -5.32, "lower_mark_eV": -7.0, "upper_mark_eV": -2.0}, "Tl 6p": {"electrons_per_atom": 0.9, "centre_eV": null, "lower_mark_eV": null, "upper_mark_eV": -2.4}, "In 5s": {"electrons_per_atom": 0.9, "centre_eV": -7.04, "lower_mark_eV": -13.4, "upper_mark_eV": -3.7}, "In 5p": {"electrons_per_atom": 1.5, "centre_eV": null, "lower_mark_eV": null, "upper_mark_eV": -3.4}, "Np 6d": {"electrons_per_atom": 1.9, "centre_eV": null, "lower_mark_eV": null, "upper_mark_eV": -2.0}, "Np 5f": {"electrons_per_atom": 4.2, "centre_eV": -0.74, "lower_mark_eV": -2.3, "upper_mark_eV": -0.3}, "S 3p": {"electrons_per_atom": 4.6, "centre_eV": -3.32, "lower_mark_eV": -5.4, "upper_mark_eV": -2.1}}, "states_at_the_fermi_level_per_eV_per_atom": 0.027, "mean_states_per_eV_per_atom_in_ranges_from_the_fermi_level": {"−1.5 to 0 eV": 0.45, "−0.3 to 0 eV": 0.32, "0 to 0.3 eV": 0.03, "0 to 1.5 eV": 0.41}, "shares_at_the_fermi_level_percent": {"Np 5f": 63, "S 3p": 21, "Np 6d": 7, "In 5s": 3, "Tl 6p": 3, "the rest": 2}, "states_at_the_fermi_level_per_eV_per_atom_of_its_element": {"Tl 6s": 0.0, "Tl 6p": 0.003, "In 5s": 0.011, "In 5p": 0.0, "Np 6d": 0.011, "Np 5f": 0.1, "S 3p": 0.012}}, "structure": {"cell": {"a": 7.017, "b": 12.13, "c": 7.758, "beta": 107.63}, "sites": [["Tl", "2a", 0, 0, 0], ["Tl", "4g", 0, 0.3295, 0], ["In", "2d", 0, 0.5, 0.5], ["Np", "4h", 0, 0.1659, 0.5], ["S", "4i", 0.2481, 0, 0.7049], ["S", "8j", 0.2751, 0.159, 0.3027]], "relaxed_in": "r²SCAN+rVV10", "starting_structure": "a calculated one from the Alexandria database"}, "ground_state": {"method": "r²SCAN+rVV10", "program": "our DFT code", "energy_above_hull_meV_per_atom": 45, "magnetic_order": "ferromagnetic", "kind_of_order_is_decided_in_this_method": false}, "notes_on_the_results": {"notes": ["Part of Tl 6p lies far down, among the s bands, which pull its lower mark down to −13.1 eV, and can pull its centre too, which comes out at −5.24 eV, so neither is given as a value.", "Part of In 5p lies far down, among the s bands, which pull its lower mark down to −13.3 eV, and can pull its centre too, which comes out at −6.99 eV, so neither is given as a value.", "Part of Np 6d lies far down, among the s bands, which pull its lower mark down to −13.2 eV, and can pull its centre too, which comes out at −5.17 eV, so neither is given as a value.", "Energies are from the Fermi level, and states are counted down to −12 eV, or −17 for Tl 6s, Tl 6p, In 5s, In 5p, Np 6d and S 3p. A shell may have gaps between its marks, so its centre is a mean and needn't be a level. Weight in a distant band can pull a mark far out, and the centre too.", "Within 1.5 eV of the Fermi level the density of states, per eV and atom and averaged over about 0.1 eV, is highest (1.84) at −0.70 eV. It stays above half of that from −0.83 to −0.63 eV. Unaveraged, it is under 0.002, as in a gap or a very light band, from about −1.13 to −0.87 eV.", "The remaining notes are on the crystal's structure and ground state.", "The magnetic order is undecided, since the lowest states are too close to rank with confidence.", "The gap depends on the order: in r²SCAN+rVV10 and on the same k-points, another state, with opposed spins and no net moment, has a gap that is 0.07 eV wider.", "The ground state's bands, in r²SCAN+rVV10, touch or overlap only slightly, and that functional can close a real gap.", "Spin–orbit coupling takes the ground state's density of states at the Fermi level from 0.03 to 0.20 per eV per atom."]}, "run_times": {"this_property": ["Our DFT code, r²SCAN+rVV10 single point with density of states (12 atoms, 100 k-points, 1,089-point k-mesh for the density of states, spin-polarised): 2.2 min on 16 vCPUs (AMD EPYC)."]}}